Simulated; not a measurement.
{"formula": "CsRb2PaCl8", "space_group": "P2/m", "property": "Bader charges", "method": {"name": "r²SCAN+rVV10, with Bader's analysis of the density", "program": "our DFT code", "known_error": "In our tests on over 100 crystals, our DFT code's and VASP's mean charges of an element differed by 0.01 e in the median, and by about 0.3 e at most, in perchlorates, where our DFT code's match a calculation with all the electrons."}, "notes": ["Sites are numbered by element in the order of the structure's list, and are given only where an element's atoms differ by 0.05 e or more.", "A Bader charge is not an oxidation state: in a salt it's usually smaller, and in an alloy it also counts how the atoms share the space.", "Our own script averages the atoms' charges, and gives any maximum of the density on a bond between two like atoms of a non-metal or metalloid to those atoms.", "The values leave out spin–orbit coupling.", "The remaining notes are on the crystal's structure and ground state.", "Few compounds of Pa have been made, so a missing competing phase is likelier than usual.", "Where empty 5f levels set the gap, that in r²SCAN+rVV10 can be far narrower than a hybrid functional's, and we haven't tested it against measurement.", "With spin–orbit coupling a gap in r²SCAN+rVV10 is usually too narrow, so it needn't be nearer the real one than the gap without."], "structure": {"cell": {"a": 5.859, "b": 10.248, "c": 7.345, "beta": 107.63}, "sites": [["Cs", "1a", 0, 0, 0], ["Rb", "2l", 0.5, 0.2292, 0.5], ["Pa", "1b", 0, 0.5, 0], ["Cl", "2m", 0.3879, 0, 0.7306], ["Cl", "2n", 0.4296, 0.5, 0.2221], ["Cl", "4o", 0.078, 0.3187, 0.7865]], "relaxed_in": "r²SCAN+rVV10", "starting_structure": "a calculated one from the Alexandria database"}, "values": {"mean_charges_e": {"Cs": 0.87, "Rb": 0.87, "Pa": 2.67, "Cl": -0.66}, "charges_of_unlike_sites_e": {"Cl1": -0.84, "Cl2": -0.6, "Cl3": -0.6}, "mean_basin_volumes_Å3": {"Cs": 39.9, "Rb": 29.2, "Pa": 17.6, "Cl": 34.9}}, "ground_state": {"method": "r²SCAN+rVV10", "program": "our DFT code", "energy_above_hull_meV_per_atom": 95, "magnetic_order": "none"}, "notes_on_the_results": {"notes": ["The basins leave out 6% of the cell, where the density is under 0.001 electrons per bohr³."]}, "run_times": {"this_property": ["Our DFT code, r²SCAN+rVV10 single point with Bader charges (12 atoms, 90 k-points): 12 s on 16 vCPUs (Intel Xeon)."]}}